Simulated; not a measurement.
{"formula": "Yb4Ni13C4", "space_group": "Cmmm", "property": "Bader charges", "method": {"name": "r²SCAN, with Bader's analysis of the density", "program": "our DFT code", "known_error": "In our tests on over 100 crystals, our DFT code's and VASP's mean charges of an element differed by 0.01 e in the median, and by about 0.3 e at most, in perchlorates, where our DFT code's match a calculation with all the electrons."}, "notes": ["Sites are numbered by element in the order of the structure's list, and are given only where an element's atoms differ by 0.05 e or more.", "A Bader charge is not an oxidation state: in a salt it's usually smaller, and in an alloy it also counts how the atoms share the space.", "Our own script averages the atoms' charges, and gives any maximum of the density on a bond between two like atoms of a non-metal or metalloid to those atoms.", "Electrons between the atoms, as in an electride, count as an atom's unless the density has a maximum there.", "The values leave out spin–orbit coupling.", "The remaining notes are on the crystal's structure and ground state.", "r²SCAN binds trivalent Yb too weakly, by about 0.6 eV for each Yb atom beyond its usual error, and divalent YbCl₂ by 0.4, in our tests against measurement. It also puts Yb's filled 4f levels too high, which narrows the gap of a compound of divalent Yb or closes it.", "r²SCAN can give a metal moments that are too large, or that the real one lacks, and can choose the wrong order."], "caution": "The crystal's structure or ground state is in some doubt; see the notes after the results.", "values": {"mean_charges_e": {"Yb": 1.49, "Ni": -0.16, "C": -0.97}, "charges_of_unlike_sites_e": {"Yb1": 1.53, "Yb2": 1.44, "Ni1": -0.32, "Ni2": 0.06, "Ni3": -0.4, "Ni4": -0.11, "Ni5": -0.15, "C1": -1.1, "C2": -0.85}, "mean_basin_volumes_Å3": {"Yb": 14.3, "Ni": 13.0, "C": 9.4}}, "structure": {"cell": {"a": 11.637, "b": 11.819, "c": 3.833}, "sites": [["Yb", "4g", 0.1487, 0, 0], ["Yb", "4i", 0, 0.3094, 0], ["Ni", "2c", 0.5, 0, 0.5], ["Ni", "4e", 0.25, 0.25, 0], ["Ni", "4g", 0.3775, 0, 0], ["Ni", "8q", 0.1074, 0.1778, 0.5], ["Ni", "8q", 0.1813, 0.3922, 0.5], ["C", "4f", 0.25, 0.25, 0.5], ["C", "4j", 0, 0.0572, 0.5]], "relaxed_in": "r²SCAN", "starting_structure": "a calculated one from the Materials Project"}, "ground_state": {"method": "r²SCAN", "program": "our DFT code", "energy_above_hull_meV_per_atom": 8, "magnetic_order": "antiferromagnetic", "kind_of_order_is_decided_in_this_method": false}, "notes_on_the_results": {"notes": ["The remaining notes are on the crystal's structure and ground state.", "One compound that might be among its lowest competing phases, Yb₁₁Ni₆₀C₆ (from the Materials Project, space group Im-3m, with 77 atoms in its primitive cell), went uncalculated, so the energy above the hull may be too low.", "The magnetic order is undecided, since the lowest states are too close to rank with confidence."]}, "run_times": {"this_property": ["Our DFT code, r²SCAN single point with Bader charges (42 atoms, 162 k-points, spin-polarised): 20 min on 32 vCPUs (Intel Xeon)."]}}